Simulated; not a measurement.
{"formula": "GeO", "space_group": "Pmn2_1", "property": "Raman spectrum", "method": {"name": "harmonic modes at Γ, from force constants by displacements in r²SCAN+rVV10, and Born charges and Raman tensors by perturbation theory in r²SCAN, with Placzek's formula for a powder's areas at 532 nm and 300 K, off resonance", "program": "The DFT code, with our own scripts for the modes, their symmetries and their areas", "known_error": "In our tests on 40 insulators, half of 110 measured Raman lines were met within 1.4%, and nine in ten within 7%; the line of largest area was the one that is measured strongest in 8 of 10 crystals (whose spectra we took from memory), and no efficiency was set against a measured one."}, "notes": ["Strongest means of largest area. Widths aren't calculated, and a narrow line may stand taller.", "Only a few kinds of bond are examined in naming a mode's motion, so it may also stretch others.", "Stability away from Γ wasn't calculated.", "The remaining notes are on the crystal's structure and ground state.", "The gap in r²SCAN+rVV10 is typically 20 to 30% too narrow, by our tests."], "caution": "Some of these results are doubtful; see the notes after them.", "structure": {"cell": {"a": 2.962, "b": 4.49, "c": 4.608}, "sites": [["Ge", "2a", 0, 0.2353, 0], ["O", "2a", 0, 0.988, 0.3402]], "relaxed_in": "r²SCAN+rVV10", "starting_structure": "a calculated one from the Alexandria database"}, "values": {"lines_allowed_by_symmetry": 9, "strongest_line_cm-1": 109, "strongest_line_percent_of_area": 49, "strongest_line_efficiency_1e-9_per_cm_per_sr": 2600, "total_efficiency_1e-9_per_cm_per_sr": 5400, "lines": [{"frequency_cm-1": 109, "symmetry": "A1", "area_percent_of_strongest": 100, "kinetic_energy_and_motion": "O 76%, Ge 24%"}, {"frequency_cm-1": 129, "symmetry": "A2", "area_percent_of_strongest": 20, "kinetic_energy_and_motion": "Ge 95%"}, {"frequency_cm-1": 233, "symmetry": "B2", "area_percent_of_strongest": 53, "kinetic_energy_and_motion": "Ge 99%"}, {"frequency_cm-1": 296, "symmetry": "A1", "area_percent_of_strongest": 23, "kinetic_energy_and_motion": "Ge 78%, O 22%"}, {"frequency_cm-1": 363, "symmetry": "B2", "area_percent_of_strongest": 2, "kinetic_energy_and_motion": "O 87%"}, {"frequency_cm-1": 380, "symmetry": "B1", "area_percent_of_strongest": "<1", "kinetic_energy_and_motion": "O 82%, Ge 18%; stretches Ge–O"}, {"frequency_cm-1": 426, "symmetry": "A2", "area_percent_of_strongest": "<1", "kinetic_energy_and_motion": "O 95%; stretches Ge–O"}, {"frequency_cm-1": 488, "symmetry": "A1", "area_percent_of_strongest": 5, "kinetic_energy_and_motion": "O 84%, Ge 16%; stretches Ge–O"}, {"frequency_cm-1": 617, "symmetry": "B2", "area_percent_of_strongest": 2, "kinetic_energy_and_motion": "O 94%; stretches Ge–O"}], "optical_modes_by_where_symmetry_allows_them": {"Raman": "2A2", "Raman and infrared": "3A1 + B1 + 3B2"}, "mean_electronic_permittivity": 6.2}, "ground_state": {"method": "r²SCAN+rVV10", "program": "dft", "energy_above_hull_meV_per_atom": 212, "magnetic_order": "none"}, "notes_on_the_results": {"notes": ["With a least direct gap of only 2.08 eV in r²SCAN+rVV10, the Raman strengths are rough, and in our test a gap of 1.2 eV gave ZnO the wrong strongest line. They grow fast as a gap narrows, so any error in the gap shows in them, and a laser of 2.33 eV that is near the real gap, or above it, gives other strengths, by resonance.", "Polar modes are given at their transverse frequencies, with only the Raman area that is scattered within about 15 cm⁻¹ of those. Their longitudinal and oblique waves scatter at other frequencies, up to 705 cm⁻¹, and are left out of the lines, the total and the shares.", "The remaining notes are on the crystal's structure and ground state.", "Another structure of this formula, one built by analogy with a form of PbO, in space group Pca2_1, lies 42 meV per atom below the crystal."]}, "run_times": {"this_property": ["r²SCAN+rVV10 finite-difference Γ-point phonons with their ground state (4 atoms, 240 k-points): 15 s on 16 vCPUs (Intel Xeon).", "r²SCAN DFPT permittivity and Born charges with their ground state (4 atoms, 240 k-points, further k-points of its own for the field's response): 29 s on 4 vCPUs (AMD EPYC).", "r²SCAN DFPT Raman tensors and χ⁽²⁾ with their ground state (4 atoms, 200 k-points, 1,134-point k-mesh for the density and further k-points of its own for the field's response): 86 s on 16 vCPUs (Intel Xeon).", "Together these used 29 vCPU-minutes."]}}